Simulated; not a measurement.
{"formula": "Y2ScNi2", "space_group": "C2/m", "property": "magnetic ground state among collinear orders", "method": {"name": "r²SCAN", "program": "dft", "known_error": "On metals of V to Ni other than oxides and halides in our tests, it told rightly whether a magnet has a net moment or is an antiferromagnet in 82 of 96, made strong magnets' net moments 14% too large on average, and gave moments to 13 of 22 that have no magnetic order. Its competing phases and elements may have used one too. Put on one zero, their energies agreed within 0.13 meV per atom in nine of ten, but about one magnetic run in fifty ended in another state."}, "notes": ["The moments are spins alone, and a site's is that within a sphere whose radius is about 0.4 of its atom's shortest bond.", "A label such as Y1 counts that element's sites, in the structure's order."], "caution": "Some of these results are doubtful; see the notes after them.", "structure": {"cell": {"a": 12.303, "b": 3.664, "c": 10.756, "beta": 119.57}, "sites": [["Y", "4i", 0.0409, 0, 0.1902], ["Y", "4i", 0.1613, 0, 0.5752], ["Sc", "4i", 0.2907, 0, 0.1358], ["Ni", "4i", 0.3812, 0, 0.9512], ["Ni", "4i", 0.5013, 0, 0.6214]], "relaxed_in": "r²SCAN", "starting_structure": "a calculated one from the Alexandria database"}, "values": {"magnetic_order": "antiferromagnetic", "kind_of_order_is_decided_in_this_method": false, "net_moment_μB_per_formula_unit": 0.0, "site_moments_μB": {"Y1": [0.04, -0.04], "Y2": [0.04, -0.04], "Ni2": [0.06, -0.06]}, "list_of_orders": [{"order": "the ground state's order", "energy_meV_per_magnetic_atom": -3.4}, {"order": "parallel spins", "energy_meV_per_magnetic_atom": 0}, {"order": "no moments", "energy_meV_per_magnetic_atom": 2.4}]}, "ground_state": {"method": "r²SCAN", "program": "dft", "energy_above_hull_meV_per_atom": 20}, "notes_on_the_results": {"notes": ["By their coarse meshes of k-points, the list's energies can be several meV off.", "The magnetic order is undecided, since the lowest states are too close to rank with confidence. One of them has a net moment of 0.4 μB per formula unit, and the values are for another. Spins are opposed in all of the Ni2–Ni2 pairs at 2.60 Å and in all of the Ni2–Y2 pairs at 2.77 Å. The spins form (001) layers 1.8 to 3.6 Å apart, two up and two down. DFT often gives a metal weak moments that the real one lacks, so this one's may not be real.", "This is the lowest state found from ten collinear starts. The list's distances and energies, per magnetic atom, are from rougher runs with fewer k-points, on the structure relaxed from parallel spins. With the full k-points, and relaxed only where that promised a gain, this state lies 3.3 meV per magnetic atom below parallel spins. Relaxing this order promised next to no gain, so its structure is the one to which the parallel start relaxed. Most of the moment lies outside the spheres of the atoms that count as magnetic, so these energies aren't couplings between those atoms' spins. The atoms that count as magnetic here are all of the Y and half of the Ni."]}}